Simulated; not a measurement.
{"formula": "Ba5Sm8Mn4O21", "space_group": "I4/m", "property": "orbital make-up of the electronic states", "method": {"name": "r²SCAN+U (U = 1.7 eV on Mn), with Löwdin's projections of the states", "program": "our DFT code", "known_error": "In our tests on eleven compounds of Cr to Ni, VASP's U, which acts on other orbitals than our DFT code's, gave the d states 1 to 9 points more of the valence edge, in one made the lowest empty state another band's, and moved the d states' centre up by up to 0.4 eV and the anion's p down by up to 0.6 in the five where those were compared, while another choice of orbitals often changes a share by 10 to 60% of itself."}, "notes": ["Our DFT code projects the states on free atoms' orbitals, made orthogonal by Löwdin's method, and our own script averages over energy, so counts and shares are approximate.", "A shell's centre is the mean energy of the middle 80% of its filled states, over all its element's atoms, and its marks are the means around their 10% and 90% points. Its count includes its share of the bonds, so a formally empty shell has one too.", "What a shell has below the lowest energy that is counted, as in the 2s bands of N, O and F, is left out, so its count can be short.", "Energies are from the valence-band top, and states are counted down to −12 eV, or −17 for Ba 5p. A shell may have gaps between its marks, so its centre is a mean and needn't be a level. Weight in a distant band can pull a mark far out, and the centre too.", "The U lowers the filled states of the shell that it acts on and raises the empty ones, so these figures depend on its size.", "The shares of the highest filled and the lowest empty state are means over any states that are degenerate with them. Those within 0.3 eV can differ, since a flatter band nearby can outweigh that state.", "The rest of the states lies in shells that aren't named, such as most elements' outer s, or in no orbital, as between the atoms. Most metals' empty p shells aren't projected on, so their neighbours' counts and shares take in part of that weight.", "The empty d shell of Ba is projected on for the shares, and not for the counts.", "The d shells of Ba and Sm are wide enough to take in part of the neighbours' states, so their weight in the filled states can be too high.", "These states are calculated without spin–orbit coupling, which would split Ba 5p.", "The remaining notes are on the crystal's structure and ground state.", "Sm is calculated as trivalent, with its 4f electrons held in the core, so their moment and levels are left out. Its PAW file is pslibrary's, regenerated with an added f projector that was set by agreement with VASP.", "Sm's empty 4f level may really lie below the conduction band, and narrow the gap.", "In our tests on oxides of divalent Mn or Ni, the gap in r²SCAN with a U was mostly too narrow, by up to 1.8 eV.", "r²SCAN+U can choose the wrong magnetic order, or give one to a crystal that really has none."], "structure": {"cell": {"a": 14.111, "c": 5.843}, "sites": [["Ba", "2a", 0, 0, 0], ["Ba", "8h", 0.1371, 0.4676, 0], ["Sm", "8h", 0.1687, 0.7529, 0], ["Sm", "8h", 0.3569, 0.5886, 0], ["Mn", "8h", 0.0402, 0.2514, 0], ["O", "2b", 0, 0, 0.5], ["O", "8h", 0.0341, 0.6245, 0], ["O", "16i", 0.047, 0.8213, 0.2487], ["O", "16i", 0.1477, 0.2594, 0.247]], "relaxed_in": "r²SCAN+U (U = 1.7 eV on Mn)", "starting_structure": "a measured one from the Crystallography Open Database"}, "values": {"filled_shells": {"Ba 5p": {"electrons_per_atom": 5.9, "centre_eV": -12.62, "lower_mark_eV": -12.8, "upper_mark_eV": -12.2}, "Sm 5d": {"electrons_per_atom": 1.3, "centre_eV": -3.83, "lower_mark_eV": -5.0, "upper_mark_eV": -2.4}, "Mn 3d": {"electrons_per_atom": 5.2, "centre_eV": -2.97, "lower_mark_eV": -4.8, "upper_mark_eV": -0.6}, "O 2p": {"electrons_per_atom": 5.1, "centre_eV": -3.19, "lower_mark_eV": -4.7, "upper_mark_eV": -1.8}}, "shares_within_0.3_eV_of_the_valence_band_top_percent": {"Mn 3d": 47, "O 2p": 44, "Sm 5d": 4, "the rest": 5}, "shares_within_0.3_eV_of_the_conduction_band_bottom_percent": {"Sm 5d": 40, "Ba 5d": 31, "Mn 3d": 13, "O 2p": 11, "the rest": 5}, "shares_of_the_highest_filled_state_percent": {"O 2p": 46, "Mn 3d": 46, "Sm 5d": 3, "the rest": 4}, "shares_of_the_lowest_empty_state_percent": {"Sm 5d": 46, "Ba 5d": 25, "Mn 3d": 15, "O 2p": 10, "the rest": 4}}, "ground_state": {"method": "r²SCAN+U", "program": "our DFT code", "energy_above_hull_meV_per_atom": 0, "magnetic_order_without_4f_moments": "antiferromagnetic"}, "notes_on_the_results": {"notes": ["The highest energy at which Ba 5p holds most of the states is −12.40 eV, and the next band begins 6.95 eV above that."]}, "run_times": {"this_property": ["Our DFT code, r²SCAN+U single point with density of states, 2 runs (76 atoms, 3×3×3 k-mesh, 6×6×6 k-mesh for the density of states, spin-polarised): 19 to 24 min each on 16 vCPUs (AMD EPYC).", "Of these, the runs added for the analysis of the shells (methods run: r²SCAN+U) used 5.0 vCPU-hours.", "Of these, the runs added for the analysis of the band edges (methods run: r²SCAN+U) used 6.3 vCPU-hours.", "A calculation may also rest on runs that weren't added for it."]}}